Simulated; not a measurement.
{"material": "amorphous SiO₂/largely crystalline HfO₂ with an oxide layer of Ge, at 3.6×10¹⁴ cations/cm²", "family": "thinner and thicker dipole layers between amorphous silica and largely crystalline hafnia", "design": {"dopant": "Ge", "codopant": null, "share": 50, "cations": 4}, "added_cations_1e14_per_cm2": {"Ge": 3.63}, "method": "Learned potentials made this structure. NEP89 quenched the two films, and PET-MAD relaxed them, and then, with every mass set to 25 u, melted the middle of the stack at 5000 K, held it at 3200 K for 4.5 ps, cooled it to 1400 K in 9 ps and then to 100 K, and relaxed it. r²SCAN at 500 eV (PAW, Γ point, dipole correction) then relaxed it for up to 12 steps, towards 0.12 eV/Å. Atoms tagged 0 stayed where the potentials put them, and those tagged 2 moved as one body. The undoped stacks' and crystalline oxides' values were calculated beforehand in the DFT code, with the same PAW files. A threshold shift is the vacuum step of a blank, which is the same stack with a layer of HfO₂, less this stack's. The blank's layer has as many cations as this one. What HSE06 adds to the blank is taken from a blank with eight. No cell was tested for whether bonds still join the silica to the hafnia.", "check_against_measurements": "At this dose the method failed its check. With La, Al and Y, mean shifts from the blank were 0.165 V off, where predicting no shift gives 0.166, though the three came out in the measured order. From the stack with no layer, which wasn't the check's zero, they were 0.05 V off. The measured values were interpolated or scaled from other doses, and the other elements and quantities are unchecked at this one. No measured shift was compared for Ge.", "limits": "There is no silicon channel, gate metal or fixed charge, and the layer was put at the interface by hand. The potentials have no explicit long-range electrostatics. PET-MAD's energies favour large dipoles more than r²SCAN's do, so it probably exaggerates differences between layers. The slab's free faces can set its gap. The melt's height is fixed by an assumed volume for each oxide, which the added thickness mostly repeats.", "note": "This is one small glass. Its step scatters from glass to glass by 0.6 to 1.2 V, depending on the layer, so only the mean of many is a prediction. A state's shares are as the DFT code divides it among the atoms, and another division would give other shares.", "zero_of_the_shifts": "The blank only adds HfO₂ to HfO₂, which should shift nothing, yet its vacuum step lies 0.21 ± 0.05 V from that of the stack with no layer, for an unknown cause. So the zero of these shifts is unsure by about that much, and those from the blank were mostly more negative than the measured ones.", "threshold_shift_of_all_cells_V": {"mean": 0.013, "standard_error": 0.075, "cells": 125, "mean_from_the_stack_with_no_layer": 0.232}, "r2SCAN": {"vacuum_step_hafnia_less_silica_eV": -2.591, "slab_gap_eV": 3.547, "highest_filled_state_shares": {"O": 0.94, "Si": 0.02, "Hf": 0.04, "Ge": 0.0}, "lowest_empty_state_shares": {"O": 0.38, "Si": 0.0, "Hf": 0.62, "Ge": 0.0}, "threshold_shift_V": 0.6, "largest_force_left_eV_per_angstrom": 0.08, "dopants": {"Ge": {"effective_coordination_number": 4.11, "oxygen_bond_angstrom": 1.771, "share_of_its_oxygens_on_Si": 0.12, "share_of_its_oxygens_on_Hf": 0.88}}, "Si_O_Si_bridges": 43, "oxygens_on_one_Si": 10, "O_O_bonds": 0}, "structure_from_the_learned_potentials": {"cell_angstrom": [10.5, 10.5, 28.0], "elements": "O O O Si O O O Si Si Si O O O O Si O O O O O O O O O O Si Si O O O Si Si O Si O O Si O O O Si Si Si O Si O O Si O O O O O O O O Si O Si O O Si Si O Si O Si Si O Si O O O Hf O O Hf O O Hf O O O Hf O O Hf Hf Hf O O Hf Hf O O O Hf Hf O O O O O O O Hf O Hf Hf Hf O O O O O O O Hf O O Hf O O Hf O Hf O O O Hf Hf O Hf O O O O O O O O Hf Hf O O O O O Ge O O Ge Ge O O Ge", "tags": "100111011010110110000010100110101110001000001010011100100010110000110111221221111112122221112211212222122111121212221111221121111111212112222121111111111111", "positions_angstrom": [[7.401, 7.679, 10.764], [8.244, 7.063, 5.225], [1.873, 1.411, 7.044], [3.284, 4.175, 12.29], [3.474, 3.791, 10.699], [2.778, 6.295, 10.056], [1.326, 9.439, 7.313], [6.858, 6.164, 10.913], [9.646, 2.62, 9.685], [7.905, 9.722, 8.52], [7.406, 5.537, 12.256], [9.821, 8.393, 6.503], [4.714, 4.028, 13.046], [7.41, 2.976, 12.367], [4.308, 3.884, 6.433], [4.148, 0.132, 13.439], [5.889, 3.059, 10.055], [9.495, 9.501, 8.85], [7.973, 9.884, 5.31], [5.726, 4.216, 5.71], [7.394, 2.097, 5.577], [3.8, 10.243, 7.538], [0.126, 4.746, 12.21], [7.485, 3.846, 7.627], [7.248, 5.599, 9.452], [7.238, 3.66, 6.014], [0.405, 1.994, 6.793], [0.202, 2.453, 10.934], [2.37, 8.717, 14.217], [1.698, 5.361, 7.78], [5.64, 10.48, 12.879], [2.68, 9.256, 8.161], [5.206, 6.108, 11.105], [1.961, 8.953, 11.258], [8.251, 1.892, 10.157], [7.784, 0.582, 7.64], [1.443, 4.853, 6.25], [3.001, 4.612, 5.739], [6.003, 1.046, 11.723], [8.394, 4.509, 5.235], [8.338, 4.94, 8.484], [3.43, 1.327, 7.434], [1.965, 6.646, 8.719], [0.536, 7.417, 8.776], [6.249, 8.783, 10.603], [4.382, 4.26, 8.037], [9.398, 4.208, 9.463], [0.031, 8.687, 7.906], [7.431, 8.528, 7.482], [2.192, 9.499, 9.73], [3.333, 8.164, 11.699], [5.825, 9.084, 12.119], [0.649, 3.451, 6.157], [0.347, 5.81, 5.446], [6.926, 9.964, 9.756], [4.195, 2.248, 6.346], [9.213, 5.822, 5.761], [9.158, 5.789, 7.388], [6.903, 2.229, 11.038], [9.852, 1.128, 5.913], [2.665, 5.613, 12.657], [0.458, 3.184, 12.385], [8.248, 0.815, 6.086], [3.086, 7.684, 8.101], [8.273, 8.459, 6.066], [10.147, 2.132, 8.189], [4.046, 7.147, 10.659], [4.398, 3.313, 9.437], [3.798, 1.894, 8.906], [2.607, 10.227, 13.642], [2.977, 1.81, 17.3], [4.966, 8.211, 9.784], [9.244, 1.086, 20.499], [5.32, 9.923, 21.2], [7.152, 5.842, 15.068], [4.046, 2.78, 22.398], [5.519, 6.244, 20.887], [0.959, 10.009, 18.792], [9.544, 7.948, 19.992], [8.63, 4.48, 18.241], [7.18, 3.086, 15.198], [0.454, 2.448, 16.33], [8.75, 0.499, 15.705], [2.94, 7.806, 22.144], [7.485, 6.005, 17.698], [1.152, 4.456, 20.704], [5.413, 2.71, 20.857], [7.874, 1.044, 22.035], [0.482, 6.453, 20.687], [9.423, 4.623, 16.262], [7.973, 2.599, 17.824], [7.518, 0.667, 18.633], [2.7, 4.459, 22.007], [3.5, 9.761, 22.592], [9.001, 3.799, 20.188], [7.294, 6.896, 19.918], [0.081, 2.655, 20.964], [5.712, 2.605, 16.552], [6.119, 8.192, 21.689], [6.968, 6.031, 22.385], [3.906, 4.364, 20.362], [6.434, 4.429, 20.48], [4.791, 6.816, 18.352], [8.834, 9.565, 21.998], [1.245, 8.401, 21.234], [0.98, 6.179, 17.257], [8.972, 9.919, 18.448], [5.75, 6.285, 16.605], [3.27, 3.613, 18.496], [8.095, 7.665, 21.559], [9.629, 7.222, 16.767], [9.242, 2.714, 22.517], [1.948, 6.781, 19.1], [1.569, 2.789, 22.569], [1.67, 6.215, 22.448], [1.224, 0.798, 21.029], [2.089, 3.105, 12.905], [8.059, 8.051, 18.37], [4.296, 2.52, 15.274], [5.107, 2.58, 18.709], [10.331, 9.894, 20.436], [3.973, 7.834, 20.486], [1.521, 6.313, 15.072], [6.586, 4.289, 13.541], [6.257, 0.101, 22.775], [0.801, 6.412, 12.964], [3.723, 9.536, 18.593], [1.907, 2.527, 19.455], [6.659, 9.37, 19.279], [2.506, 0.605, 18.839], [2.269, 2.429, 15.496], [10.247, 5.57, 18.779], [8.006, 4.357, 21.883], [7.163, 8.499, 16.468], [6.537, 0.982, 20.471], [2.177, 4.564, 17.136], [5.1, 4.494, 16.949], [6.767, 2.796, 22.365], [9.398, 6.09, 21.895], [3.923, 0.984, 20.522], [4.125, 6.072, 22.406], [9.254, 2.414, 15.416], [2.799, 1.18, 22.168], [10.106, 2.587, 13.642], [4.522, 7.047, 15.228], [2.436, 7.726, 16.979], [9.597, 6.644, 14.01], [1.947, 0.723, 14.697], [8.863, 6.203, 15.486], [6.344, 0.593, 16.944], [1.849, 10.262, 12.215], [3.37, 7.83, 18.647], [2.862, 7.443, 15.265], [0.784, 7.907, 11.639], [6.607, 10.441, 14.169], [7.258, 10.102, 15.726]]}, "structure_after_r2SCAN": {"cell_angstrom": [10.5, 10.5, 28.0], "elements": "O O O Si O O O Si Si Si O O O O Si O O O O O O O O O O Si Si O O O Si Si O Si O O Si O O O Si Si Si O Si O O Si O O O O O O O O Si O Si O O Si Si O Si O Si Si O Si O O O Hf O O Hf O O Hf O O O Hf O O Hf Hf Hf O O Hf Hf O O O Hf Hf O O O O O O O Hf O Hf Hf Hf O O O O O O O Hf O O Hf O O Hf O Hf O O O Hf Hf O Hf O O O O O O O O Hf Hf O O O O O Ge O O Ge Ge O O Ge", "tags": "100111011010110110000010100110101110001000001010011100100010110000110111221221111112122221112211212222122111121212221111221121111111212112222121111111111111", "positions_angstrom": [[7.414, 7.739, 10.689], [8.244, 7.063, 5.225], [1.873, 1.411, 7.044], [3.415, 4.297, 12.214], [3.495, 3.842, 10.646], [2.763, 6.348, 10.079], [1.326, 9.439, 7.313], [6.879, 6.228, 10.849], [9.681, 2.645, 9.678], [7.905, 9.722, 8.52], [7.487, 5.614, 12.172], [9.821, 8.393, 6.503], [4.875, 4.151, 12.879], [7.506, 3.026, 12.282], [4.308, 3.884, 6.433], [4.31, 0.21, 13.493], [5.923, 3.097, 10.003], [9.495, 9.501, 8.85], [7.973, 9.884, 5.31], [5.726, 4.216, 5.71], [7.394, 2.097, 5.577], [3.8, 10.243, 7.538], [0.332, 4.915, 12.037], [7.485, 3.846, 7.627], [7.234, 5.633, 9.403], [7.238, 3.66, 6.014], [0.405, 1.994, 6.793], [0.243, 2.528, 10.943], [2.462, 8.88, 14.103], [1.698, 5.361, 7.78], [5.758, 10.568, 12.828], [2.68, 9.256, 8.161], [5.231, 6.191, 11.062], [2.031, 9.119, 11.235], [8.297, 1.89, 10.123], [7.784, 0.582, 7.64], [1.443, 4.853, 6.25], [3.001, 4.612, 5.739], [6.023, 1.127, 11.656], [8.394, 4.509, 5.235], [8.338, 4.94, 8.484], [3.43, 1.327, 7.434], [1.965, 6.646, 8.719], [0.536, 7.417, 8.776], [6.254, 8.838, 10.576], [4.382, 4.26, 8.037], [9.392, 4.227, 9.479], [0.031, 8.687, 7.906], [7.431, 8.528, 7.482], [2.237, 9.595, 9.703], [3.35, 8.244, 11.683], [5.884, 9.147, 12.108], [0.649, 3.451, 6.157], [0.347, 5.81, 5.446], [6.926, 10.019, 9.741], [4.195, 2.248, 6.346], [9.213, 5.822, 5.761], [9.158, 5.789, 7.388], [6.952, 2.275, 10.968], [9.852, 1.128, 5.913], [2.841, 5.739, 12.628], [0.549, 3.353, 12.327], [8.248, 0.815, 6.086], [3.086, 7.684, 8.101], [8.273, 8.459, 6.066], [10.147, 2.132, 8.189], [4.049, 7.212, 10.642], [4.42, 3.313, 9.407], [3.798, 1.894, 8.906], [2.745, 10.389, 13.579], [3.432, 2.207, 17.073], [4.952, 8.292, 9.774], [9.591, 1.414, 20.288], [5.668, 10.25, 20.989], [7.348, 5.997, 14.924], [4.394, 3.108, 22.186], [5.867, 6.571, 20.676], [1.274, 10.421, 18.562], [9.883, 8.282, 19.796], [8.904, 4.783, 18.095], [7.294, 3.227, 15.16], [0.746, 2.67, 16.246], [8.974, 0.715, 15.61], [3.287, 8.133, 21.933], [7.678, 6.226, 17.506], [1.499, 4.784, 20.493], [5.761, 3.038, 20.646], [8.221, 1.371, 21.824], [0.829, 6.78, 20.476], [9.642, 4.857, 16.124], [8.536, 2.82, 17.641], [7.872, 0.969, 18.424], [3.047, 4.786, 21.796], [3.848, 10.088, 22.381], [9.338, 4.104, 20.002], [7.648, 7.181, 19.713], [0.428, 2.982, 20.753], [5.697, 2.715, 16.337], [6.466, 8.519, 21.478], [7.316, 6.358, 22.173], [4.253, 4.691, 20.15], [6.781, 4.756, 20.269], [5.071, 7.063, 18.16], [9.181, 9.892, 21.786], [1.592, 8.728, 21.023], [1.234, 6.522, 17.086], [9.269, 10.175, 18.223], [5.947, 6.436, 16.406], [3.591, 4.008, 18.28], [8.442, 7.992, 21.348], [9.822, 7.478, 16.561], [9.59, 3.041, 22.306], [2.248, 7.131, 18.914], [1.916, 3.116, 22.358], [2.017, 6.542, 22.237], [1.571, 1.125, 20.818], [2.201, 3.256, 12.912], [8.338, 8.33, 18.162], [4.445, 2.678, 14.899], [5.466, 2.901, 18.532], [10.678, 10.221, 20.224], [4.32, 8.161, 20.274], [1.715, 6.52, 14.939], [6.718, 4.346, 13.442], [6.604, 0.428, 22.564], [0.972, 6.583, 12.836], [4.017, 9.847, 18.365], [2.251, 2.857, 19.234], [6.98, 9.672, 19.113], [2.854, 0.969, 18.604], [2.433, 2.662, 15.195], [10.493, 5.921, 18.61], [8.353, 4.684, 21.671], [7.371, 8.736, 16.316], [6.884, 1.309, 20.259], [2.366, 4.914, 17.03], [5.155, 4.679, 16.702], [7.114, 3.123, 22.154], [9.746, 6.417, 21.684], [4.27, 1.311, 20.31], [4.472, 6.399, 22.195], [9.457, 2.654, 15.489], [3.146, 1.507, 21.957], [10.226, 2.878, 13.647], [4.758, 7.224, 15.002], [2.748, 7.999, 16.774], [9.776, 6.78, 13.846], [2.088, 0.875, 14.652], [9.044, 6.402, 15.332], [6.587, 0.845, 16.803], [2.027, 10.472, 12.139], [3.687, 8.141, 18.432], [3.101, 7.613, 15.064], [0.809, 8.138, 11.606], [6.832, 10.631, 14.028], [7.484, 10.329, 15.58]]}, "run_times": ["melt and quench of 2 cells with the learned potential PET-MAD, 64 runs (156 atoms): 2,518 to 5,607 s each on 4 vCPUs (AMD EPYC, Intel Xeon).", "r²SCAN relaxation, 128 runs (156 atoms): 89 to 1,239 s each on 16 vCPUs (AMD EPYC, Intel Xeon).", "HSE06 single point, 3 runs (156 atoms): 444 to 1,556 s each on 16 vCPUs (AMD EPYC, Intel Xeon)."]}